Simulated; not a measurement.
{"formula": "LaNi2Ga", "space_group": "R-3m", "property": "orbital make-up of the electronic states", "method": {"name": "r²SCAN, with Löwdin's projections of the states", "program": "our DFT code", "known_error": "In our tests on 61 crystals, our DFT code and VASP agreed within 0.05 eV on a centre and 1 point on a share nine times in ten, but another choice of orbitals often changes a share by 10 to 60% of itself, and typically moves a centre by 0.1 eV, or by 0.3 for an early metal's d and 0.7 for a metal's p."}, "notes": ["Our DFT code projects the states on free atoms' orbitals, made orthogonal by Löwdin's method, and our own script averages over energy, so counts and shares are approximate.", "A shell's centre is the mean energy of the middle 80% of its filled states, over all its element's atoms, and its marks are the means around their 10% and 90% points. Its count includes its share of the bonds, so a formally empty shell has one too.", "Energies are from the Fermi level, and states are counted down to −12 eV, or −17 for La 5d, Ga 4s and Ga 4p. A shell may have gaps between its marks, so its centre is a mean and needn't be a level. Weight in a distant band can pull a mark far out, and the centre too.", "Densities of states are of both spins, and are converged to about 5%, except beside narrow peaks and in dips. Those at the Fermi level are averaged over about 0.1 eV, so beside a steep edge they take in its tail.", "The rest of the states lies in shells that aren't named, such as most elements' outer s, or in no orbital, as between the atoms. Most metals' empty p shells aren't projected on, so their neighbours' counts and shares take in part of that weight.", "The d shell of La is wide enough to take in part of the neighbours' states, so its weight in the filled states and at the Fermi level can be too high.", "The f shell of La is empty in the free atom, so its count is mixed in from other states, and its weight in the filled states and at the Fermi level depends much on the projection."], "values": {"filled_shells": {"La 5d": {"electrons_per_atom": 2.2, "centre_eV": -2.47, "lower_mark_eV": -6.1, "upper_mark_eV": -0.5}, "La 4f": {"electrons_per_atom": 0.2, "centre_eV": -1.76, "lower_mark_eV": -3.7, "upper_mark_eV": -0.3}, "Ni 3d": {"electrons_per_atom": 8.9, "centre_eV": -1.97, "lower_mark_eV": -3.2, "upper_mark_eV": -1.0}, "Ga 4s": {"electrons_per_atom": 1.2, "centre_eV": -7.21, "lower_mark_eV": -8.3, "upper_mark_eV": -3.7}, "Ga 4p": {"electrons_per_atom": 2.5, "centre_eV": -2.9, "lower_mark_eV": -4.9, "upper_mark_eV": -0.6}}, "states_at_the_fermi_level_per_eV_per_atom": 0.69, "mean_states_per_eV_per_atom_in_ranges_from_the_fermi_level": {"−1.5 to 0 eV": 1.25, "−0.3 to 0 eV": 0.6, "0 to 0.3 eV": 0.8, "0 to 1.5 eV": 0.72}, "shares_at_the_fermi_level_percent": {"Ni 3d": 37, "La 5d": 23, "Ga 4p": 23, "La 4f": 3, "Ga 4s": 1, "the rest": 13}, "states_at_the_fermi_level_per_eV_per_atom_of_its_element": {"La 5d": 0.63, "La 4f": 0.094, "Ni 3d": 0.5, "Ga 4s": 0.024, "Ga 4p": 0.63}}, "structure": {"cell": {"a": 4.169, "c": 14.51}, "sites": [["La", "3a", 0, 0, 0], ["Ni", "6c", 0, 0, 0.1948], ["Ga", "3b", 0, 0, 0.5]], "relaxed_in": "r²SCAN", "starting_structure": "a calculated one from the Alexandria database"}, "ground_state": {"method": "r²SCAN", "program": "our DFT code", "energy_above_hull_meV_per_atom": 3, "magnetic_order": "none"}, "notes_on_the_results": {"notes": ["Within 1.5 eV of the Fermi level the density of states, per eV and atom and averaged over about 0.1 eV, is highest (3.29) at −1.20 eV. It stays above half of that from −1.48 to −1.02 eV. Within 1.5 eV of the Fermi level it is lowest (0.45) at −0.55 eV."]}, "run_times": {"this_property": ["Our DFT code, r²SCAN single point with density of states (4 atoms, 10×10×10 k-mesh, 19×19×19 k-mesh for the density of states): 43 s on 4 vCPUs (AMD EPYC)."]}}